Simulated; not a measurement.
{"formula": "AgFeSe2", "space_group": "I-42d", "property": "the band gap in LAK, TASK, mTASK or HLE17, semilocal stand-ins for a hybrid", "method": {"name": "a meta-GGA made for gaps, starting from the crystal as relaxed in r²SCAN", "program": "VASP 6.6.1", "settings": {"functional": "LAK"}, "run_in": "LAK", "in_general": "Each meta-GGA is self-consistent on the ground state's structure and magnetic order, without spin–orbit coupling. Against measured gaps, our mean signed errors for s–p semiconductors and for insulators over 4.5 eV were: TASK +0.1 and −0.5 eV, mTASK +0.4 and +0.5, LAK −0.2 and −2.4, HLE17 −0.3 and −1.7, and r²SCAN −0.6 and −2.5. All were low for oxides with empty d shells, and TASK averaged −0.7 in oxides and fluorides. VASP gives the levels, and our own scripts find the band edges. Any check in GPAW calls Libxc through a wrapper of our own for LAK and HLE17, and makes some of its PAW files afresh."}, "structure": {"cell": {"a": 5.924, "c": 10.952}, "sites": [["Ag", "4a", 0, 0, 0], ["Fe", "4b", 0, 0, 0.5], ["Se", "8d", 0.2891, 0.25, 0.125]], "relaxed_in": "r²SCAN", "starting_structure": "a calculated one from the Alexandria database"}, "values": {"band_gap_in_LAK_in_eV": 0.89, "excess_of_the_least_direct_gap_over_the_band_gap_in_LAK_in_eV": 0.29}, "notes_on_the_results": {"notes": ["Band gap in LAK, by VASP, on the structure and in the magnetic order that r²SCAN gave: 0.89 eV, indirect, from the zone-boundary point k = (0.5, 0.5, 0) to the zone-boundary point k = (0, 0, 1). The least direct gap is 1.18 eV, at the zone-boundary point k = (0.5, 0.5, 0). Here k is in the reciprocal axes of the conventional cell.", "Band gap in r²SCAN itself, by our DFT code in the ground state: 0.68 eV, indirect, from the zone-boundary point k = (0.5, 0.5, 0) to the zone-boundary point k = (0, 0, 1).", "Moments within atomic spheres in LAK: Fe 3.56 μB (r²SCAN has 3.45)."]}, "run_times": {"this_calculation": ["VASP, LAK ground state and band-edge search, including its r²SCAN start (8 atoms, 5×5×5 k-mesh, spin-polarised): 9.0 min on 16 vCPUs (AMD EPYC)."]}}